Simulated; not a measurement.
{"formula": "CaAg2NpS4", "space_group": "I-4m2", "property": "magnetic ordering temperature, exchange couplings and magnons", "method": {"name": "r²SCAN fit to collinear orders' energies, with a classical Monte Carlo", "program": "The DFT code and UppASD 6.0.2", "known_error": "Our tests had too few crystals with such spins to give its error."}, "notes": ["These values belong to the calculated collinear order, which may well not be the real one, and another order would have others.", "The couplings are from the energies of collinear orders, with the relaxed crystal held. 12 runs were made, in cells of up to 32 atoms. The k-meshes have 32 to 64 points.", "The Curie–Weiss temperature is much rougher than an ordering temperature, and can have the wrong sign where couplings compete.", "With the same couplings, quantum spins S would have mean-field and Curie–Weiss temperatures (S + 1)/S times as large as these classical ones.", "The remaining notes are on the crystal's structure and ground state.", "A partly filled 5f shell has several states in r²SCAN, and a calculation can end in one that is up to 0.1 eV per atom above the lowest, with another gap and another ranking of the magnetic orders.", "The ground state's moments on neptunium are the spins alone, without the orbital moments that spin–orbit coupling brings. The real moments on neptunium, and their order, may be quite different, or they may vanish.", "r²SCAN puts the filled 5f levels of neptunium too high and the empty ones too low, so the real gap may be much wider than r²SCAN's.", "The ground state's two gaps alone don't show whether spin–orbit coupling has inverted the bands.", "With spin–orbit coupling a gap in r²SCAN is usually too narrow, unless the bands are inverted, so it needn't be nearer the real one than the gap without.", "r²SCAN can choose the wrong magnetic order, or give one to a crystal that really has none."], "caution": "Some of these results are doubtful; see the notes after them.", "values": {"curie_temperature_K": null}, "structure": {"cell": {"a": 5.455, "c": 11.819}, "sites": [["Ag", "2a", 0, 0, 0], ["Ag", "2c", 0, 0.5, 0.25], ["Ca", "2b", 0, 0, 0.5], ["Np", "2d", 0, 0.5, 0.75], ["S", "4e", 0, 0, 0.2607], ["S", "4f", 0, 0.5, 0.5241]], "relaxed_in": "r²SCAN", "starting_structure": "a calculated one from the Alexandria database"}, "ground_state": {"method": "r²SCAN", "program": "dft", "energy_above_hull_meV_per_atom": 23, "magnetic_order": "ferromagnetic"}, "notes_on_the_results": {"notes": ["The fit is too poor for any of the figures below to be given as a value. Such a misfit comes from couplings of more than two spins, from orbitals that are filled differently in different orders, or from longer couplings than could be fitted.", "They are fitted to E = −Σ J e·e over pairs of unit vectors, so a positive J favours parallel spins. There are 3 couplings, out to 7.7 Å, which take in those of longer bonds. Of the couplings, 1 is too small to tell from none, and taken as none. The fit misses the energies by 0.30 meV per spin, where those energies span 4.3 meV per spin. The spins are Np 3.0 μB, by the orders' net moments. Spin–orbit coupling is left out, and the functional describes the f moments of Np badly, so what follows may be far from the truth.", "The chief couplings in meV, each with the first atom's number of such neighbours: Np–Np +0.92 (4 at 5.46 Å), −0.15 (8 at 7.06 Å).", "All of one atom's couplings add up to: Np +2.47 meV.", "Cooled in UppASD, the model ends in another collinear order, 1.2 meV per spin below this order. That gain is 49.3% of the cooled state's energy. In that state the Np–Np pairs at 7.06 Å that are parallel in this order have a mean cosine of −1.00.", "In a classical Monte Carlo (UppASD) the cooled state orders at 14 K, against 19 K in mean field. That state isn't the collinear order that was calculated. The Curie–Weiss temperature is +9.6 K for these classical spins."]}, "run_times": {"this_property": ["r²SCAN single point, 8 runs (spin-polarised): from 36 s (16 atoms, 64 k-points) to 5.0 min (32 atoms, 36 k-points) on 16 vCPUs (Intel Xeon), summing to 19 min.", "r²SCAN single point, 4 runs (16 atoms, spin-polarised): from 61 s (64 k-points) to 2.6 min (60 k-points) on 4 vCPUs (Intel Xeon), summing to 7.2 min.", "UppASD, classical Heisenberg Monte Carlo temperature scan with the model's ground state (1 spin and 6 couplings per cell, supercells of some thousands of spins): 44 s on 16 vCPUs (AMD EPYC).", "Together these used 5.8 vCPU-hours."]}}